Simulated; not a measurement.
{"formula": "Cs2SnCl6", "space_group": "Fm-3m", "property": "relaxed structure and formation energy", "method": {"name": "r²SCAN+rVV10", "program": "dft", "known_error": "On compounds with a large volume per atom in our tests, it missed measured formation enthalpies by 0.06 eV per atom and volumes by 1.7% on average. Its competing phases and elements may have used one too. Put on one zero, their energies agreed within 0.13 meV per atom in nine of ten, but about one magnetic run in fifty ended in another state."}, "notes": ["A learned potential took the relaxation's first steps, and DFT finished it. No distortion of lower symmetry was looked for, except any that an order of spins or orbitals brings, so the crystal may be unstable against one.", "The values with spin–orbit coupling rest on a further run, with no atom moved. All the others leave it out.", "The hull is built from a list of measured and predicted phases of these elements, in the same method. Most of those were relaxed by a learned potential and then loosely by DFT, which in a few left the potential's cell as it was.", "The formation energy is relative to bcc Cs, grey Sn and Cl₂ molecules.", "The gap of a halide in r²SCAN+rVV10 is typically 25 to 35% too narrow, by our tests."], "structure": {"cell": {"a": 10.284}, "sites": [["Cs", "8c", 0.25, 0.25, 0.25], ["Sn", "4a", 0, 0, 0], ["Cl", "24e", 0.2384, 0, 0]], "relaxed_in": "r²SCAN+rVV10", "before_relaxation": {"source": "a measured one from the Crystallography Open Database", "space_group": "Fm-3m", "cell": {"a": 10.348}, "sites": [["Cs", "8c", 0.25, 0.25, 0.25], ["Sn", "4a", 0, 0, 0], ["Cl", "24e", 0.24, 0, 0]]}}, "values": {"formation_energy_eV_per_atom": -1.883, "energy_above_hull_meV_per_atom": 0, "cohesive_energy_eV_per_atom": 3.32, "band_gap_eV": 3.06, "gap_is_direct": true, "least_direct_gap_eV": 3.06, "density_g_per_cm3": 3.65, "volume_Å3_per_atom": 30.21, "magnetic_order": "none", "formation_energy_with_spin_orbit_eV_per_atom": -1.88, "band_gap_with_spin_orbit_eV": 3.04, "least_direct_gap_with_spin_orbit_eV": 3.04, "dimensions_of_bonding": 3, "is_polar": false, "nearest_neighbours_Å": {"Sn–Cl": 2.45, "Cs–Cl": 3.64}, "neighbours": {"Cs": "12 Cl at 3.64 Å [CsCl₁₂ cuboctahedron]", "Sn": "6 Cl at 2.45 Å [SnCl₆ octahedron]", "Cl": "1 Sn at 2.45 Å and 4 Cs at 3.64 Å"}, "lowest_mixture_of_other_formulas": [{"formula": "Cs3SnCl7", "space_group": "P4/mbm", "share_of_atoms": 0.815, "formation_energy_eV_per_atom": -1.925, "structure_is_from": "Alexandria"}, {"formula": "SnCl4", "space_group": "P2_1/c", "share_of_atoms": 0.185, "formation_energy_eV_per_atom": -1.183, "structure_is_from": "the Materials Project"}], "energy_above_that_mixture_meV_per_atom": -95}, "measured": ["Measured at an unlisted temperature: a = 10.348 Å (Naturwissenschaften 21, 704, 1933; COD 1010400). Cells that old were often given in kX units, and so may be 0.2% too short. The relaxed volume is 1.8% smaller. In the measured cell, the relaxed fractional coordinates put every atom within 0.02 Å of its measured place.", "The measured optical gap is 4.89 eV, from a direct-gap Tauc plot, at an unstated temperature, by diffuse reflectance, on a powder, taken here to be of the form with space group Fm-3m (Karim et al., Chemistry of Materials, 2019).", "Another published value of the optical gap is about 4.53 eV, from a Tauc plot for direct transitions, at an unstated temperature, by diffuse reflectance, on a powder, taken here to be of the form with space group Fm-3m (Zhang, thesis, 2023).", "The measured refractive index is 1.672, in white light, by immersion in oils, on a powder (Swanson et al., NBS Circular 539, 1955).", "The measured isomer shift of its Sn atoms is 0.46 mm/s, against SnO₂, by Mössbauer spectroscopy, on a powder (Dalpian et al., arXiv:1705.01565, 2017).", "Measured: band gap 3.9 eV (vacancy-ordered double perovskite).", "Measured: optical gap 4.89 eV (powder, diffuse reflectance).", "Measured: optical gap 3.97 eV (cubic vacancy-ordered double perovskite, powder, UV-visible reflectance/absorption).", "Measured: optical gap 4.4 eV (cubic vacancy-ordered perovskite, powder, optical absorption).", "Measured: volume 30.97 Å³/atom (diffraction).", "Measured: volume 30.78 Å³/atom (diffraction).", "Measured: volume 30.77 Å³/atom (diffraction)."], "notes_on_the_results": {"notes": ["No other structure of this formula was found to lie lower.", "The relaxed crystal is itself among the listed phases, one from the Materials Project, and the Materials Project or the COD lists a sample in its space group.", "No moments survive from a start with parallel spins.", "The band gap is direct, at Γ."]}, "run_times": {"relaxation_and_ground_state": ["r²SCAN+rVV10 single point, 3 runs (9 atoms): from 6 s (5×5×5 k-mesh) to 8 s (3×3×3 k-mesh, spin-polarised) on 4 vCPUs (AMD EPYC), summing to 20 s.", "r²SCAN+rVV10 relaxation (9 atoms, 3×3×3 k-mesh, 5 steps): 7 s on 4 vCPUs (AMD EPYC).", "r²SCAN+rVV10 single point with band energies, 2 runs (9 atoms, 4×4×4 k-mesh): 7 s (bands at 2 k-points) and 8 s (bands at 20 k-points) on 4 vCPUs (AMD EPYC).", "r²SCAN+rVV10+SOC single point with band energies (9 atoms, 3×3×3 k-mesh, bands at 7 k-points): 6 s on 16 vCPUs (AMD EPYC).", "Together these used 4.4 vCPU-minutes."]}}